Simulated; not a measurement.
{"formula": "MgCdSe2", "space_group": "R3m", "property": "spin–orbit splittings at the band edges", "method": {"name": "r²SCAN with spin–orbit coupling", "program": "dft", "known_error": "In our tests on 11 semiconductors with no atom heavier than tellurium, r²SCAN's split-off energies were typically 5% under the measured ones (in Carrier and Wei, arXiv:cond-mat/0403409), while its gaps are usually too narrow, and its spin splittings have had only one test against measurement (Sakano et al., arXiv:1205.3005)."}, "notes": ["The bands, and so the gap, were made self-consistent with spin–orbit coupling, with no atom moved.", "The remaining notes are on the crystal's structure and ground state.", "The gap in r²SCAN+rVV10 is typically 20 to 30% too narrow, by our tests."], "values": {"r²SCAN_gap_without_the_coupling_eV": 1.9, "r²SCAN_gap_with_the_coupling_eV": 1.78, "valence_top_at": "Γ", "conduction_bottom_at": "Γ", "valence_split_off_energy_eV": 0.34, "valence_spin_splitting_meV": 0, "valence_spin_splitting_coefficient_α_eV_Å": "under 0.05", "conduction_spin_splitting_meV": 0, "conduction_spin_splitting_coefficient_α_eV_Å": 0.06}, "structure": {"cell": {"a": 4.256, "c": 20.806}, "sites": [["Mg", "3a", 0, 0, 0], ["Cd", "3a", 0, 0, 0.4979], ["Se", "3a", 0, 0, 0.3709], ["Se", "3a", 0, 0, 0.8768]], "relaxed_in": "r²SCAN+rVV10", "starting_structure": "a calculated one from the Alexandria database"}, "ground_state": {"method": "r²SCAN+rVV10", "program": "dft", "energy_above_hull_meV_per_atom": 15, "magnetic_order": "none"}, "notes_on_the_results": {"notes": ["Without the coupling, the valence edge at Γ has three levels within 183 meV. With it, the second pair of levels there lies 108 meV lower than the first, and the third 427 meV lower. That fits one threefold level which the crystal field has split, with a split-off energy of 336 meV, though the levels' orbitals weren't examined.", "Without the coupling, the conduction edge isn't a threefold level that lies clear of the other bands, so it gets no split-off energy.", "Spins at the valence edge: the band's two branches lie within 1 meV of each other. Near Γ they have no splitting that is linear in k, or one with a coefficient under 0.05 eV Å.", "Spins at the conduction edge: the band's two branches lie within 1 meV of each other. Near Γ they part by 2αk, with a linear coefficient α of 0.06 eV Å across [0 0 1] and next to nothing along it. The spins circle round the point at right angles to k, in Rashba's pattern. Their component along any one axis makes up at most 50% of their squared length, with each direction of k weighted by its splitting squared."]}, "run_times": {"this_property": ["r²SCAN single point, 2 runs (4 atoms): 2 s (108 k-points) and 4 s (392 k-points) on 4 vCPUs (AMD EPYC).", "r²SCAN single point with band energies, 2 runs (4 atoms, 108 k-points): 5 s (bands at 3 k-points) and 11 s (bands at 68 k-points) on 4 vCPUs (Intel Xeon).", "r²SCAN+SOC single point with band energies (4 atoms, 108 k-points, with a search for the band edges): 25 s on 16 vCPUs (Intel Xeon).", "Together these used 8.1 vCPU-minutes."]}}